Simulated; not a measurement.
{"material": "amorphous Hf₀.₇Si₀.₃O₁.₄₅N₀.₃₆ on 4H-SiC", "family": "amorphous insulators on GaN and silicon carbide", "design": {"channel": "4H-SiC", "host": "Hf", "guest": "Si", "share": 0.3, "nitrogen": 0.2}, "what": "one cell of amorphous Hf₀.₇Si₀.₃O₁.₄₅N₀.₃₆", "formula": "Hf26N14O53Si11", "method": "Quenched from the melt with the learned potential PET-MAD, which also gave the vibrations, and relaxed with its cell in r²SCAN (our DFT code). The gap with vibrations is from one snapshot, so its difference from the gap at rest is noisy. A gap is at Γ. It passes over one filled level for every 20 anions, and up to as many empty ones that are spread over fewer than ten atoms. The optical permittivity is from r²SCAN in VASP.", "check_against_measurements": {"summary": "Barriers for holes were compared with 18 photoemission values from three groups, mostly of simple oxides on GaN. A change of insulator within one group's values was 0.63 eV off, against 1.03 eV for predicting no change, but among the metal oxides alone it was hardly better than predicting no change. Barriers for electrons failed the same check (1.6 eV off, no better than no change), and oxynitrides, the interface's own dipole and the other properties are unchecked.", "properties": {"barrier for holes": {"bar": "missed, with an error in a change of 0.63 eV, where 0.5 was allowed and predicting no change gives 1.03", "least_change_taken_as_resolved": "0.65 eV"}}, "failed": {"barrier for electrons": "an error in a change of 1.63 eV, against a bar of 0.50 and 1.60 for predicting no change"}}, "known_limit": "Against 12 measured cases on GaN and SiC, ten of this method's conduction edges were within about 0.8 eV, as often high as low. MgO's was about 3 eV too low, and that of an oxide of Al and Ti 1.5 eV too high. So a change in the barrier for electrons between insulators was no better than predicting none.", "caveats": ["By our own rule, a cell is partly crystallised if its cations' strongest Bragg peak is over half a perfect crystal's. Glassy ones have 0.15 to 0.4 of it, and some lie between.", "The hybrid's gaps of these glasses can miss those of real films by about 2 eV either way. Silica's is 9.9 eV against a measured 8.9 (Afanas'ev and Stesmans, 2000), and MgO's barriers on GaN are 2.3 eV for holes and 0.1 for electrons, against a measured 1.2 and 2.8 (Supardan and colleagues, 2019)."], "quench_ps": 13.8, "partly_crystallised": false, "density_g_cm3": 7.236, "optical_permittivity_zz": 3.938, "gap_ev": {"r2scan": 3.751, "hse06": 4.677, "dielectric_dependent_pbe0": 5.468, "dielectric_dependent_pbe0_with_vibrations": 5.342}, "cations": {"Hf": {"anions_around": 6.038, "median_bond_angstrom": 2.099}, "Si": {"anions_around": 4.091, "median_bond_angstrom": 1.661}}, "largest_force_left_ev_angstrom": 0.052, "structure_from_learned_potential": {"lattice_angstrom": [[11.112, 0.0, 0.0], [0.0, 11.112, 0.0], [0.0, 0.0, 11.112]], "sites_fractional": [["O", 0.3894, 0.8618, 0.5093], ["Hf", 0.7711, 0.2805, 0.1447], ["Hf", 0.478, 0.6849, 0.8255], ["Hf", 0.769, 0.6976, 0.3654], ["O", 0.6726, 0.0025, 0.9295], ["O", 0.2132, 0.4091, 0.6766], ["O", 0.1765, 0.7943, 0.1612], ["Hf", 0.6489, 0.6551, 0.0678], ["Hf", 0.5472, 0.7941, 0.5574], ["Si", 0.2916, 0.5271, 0.6447], ["O", 0.9207, 0.6966, 0.7793], ["N", 0.0656, 0.4354, 0.1741], ["Hf", 0.807, 0.395, 0.8783], ["Hf", 0.6289, 0.9847, 0.7452], ["O", 0.7335, 0.5057, 0.7442], ["O", 0.2162, 0.6495, 0.6029], ["O", 0.1482, 0.6362, 0.8341], ["O", 0.2228, 0.1062, 0.8272], ["Hf", 0.7495, 0.6922, 0.7356], ["O", 0.2229, 0.9053, 0.7204], ["Hf", 0.614, 0.9503, 0.2495], ["Hf", 0.8587, 0.9252, 0.5315], ["O", 0.6134, 0.125, 0.3656], ["O", 0.3752, 0.5599, 0.7575], ["N", 0.4854, 0.8651, 0.7403], ["Si", 0.9455, 0.0733, 0.2564], ["O", 0.6896, 0.2704, 0.9635], ["Si", 0.8617, 0.161, 0.6675], ["O", 0.4162, 0.2595, 0.4338], ["Hf", 0.2198, 0.5023, 0.2388], ["N", 0.4145, 0.2764, 0.029], ["O", 0.0065, 0.6235, 0.0001], ["Si", 0.0602, 0.3256, 0.0628], ["N", 0.4512, 0.86, 0.2518], ["O", 0.2226, 0.09, 0.5304], ["N", 0.7166, 0.8472, 0.6323], ["O", 0.5993, 0.0934, 0.6053], ["Hf", 0.2984, 0.9378, 0.1908], ["O", 0.8172, 0.1147, 0.1981], ["O", 0.1209, 0.5654, 0.3788], ["N", 0.3831, 0.4085, 0.2598], ["Si", 0.2302, 0.6339, 0.4549], ["Hf", 0.0754, 0.0113, 0.7707], ["O", 0.4806, 0.0868, 0.8314], ["O", 0.933, 0.3833, 0.5226], ["O", 0.6615, 0.3128, 0.5039], ["Hf", 0.9054, 0.5369, 0.1358], ["O", 0.8267, 0.032, 0.7238], ["O", 0.5268, 0.5619, 0.9607], ["Hf", 0.2014, 0.1551, 0.3695], ["O", 0.1016, 0.878, 0.9374], ["N", 0.15, 0.3339, 0.9376], ["Si", 0.4571, 0.7098, 0.2915], ["N", 0.3437, 0.5092, 0.4999], ["O", 0.8125, 0.1314, 0.524], ["O", 0.0233, 0.9421, 0.6047], ["O", 0.7391, 0.5978, 0.2158], ["N", 0.196, 0.343, 0.3795], ["O", 0.5656, 0.097, 0.1458], ["Hf", 0.2234, 0.9134, 0.5375], ["N", 0.6805, 0.8375, 0.1235], ["O", 0.9258, 0.9629, 0.352], ["O", 0.2833, 0.5583, 0.0735], ["O", 0.6013, 0.3483, 0.1754], ["O", 0.7742, 0.5326, 0.0001], ["Hf", 0.3511, 0.9505, 0.8403], ["Hf", 0.0896, 0.3348, 0.7697], ["Hf", 0.482, 0.2318, 0.2622], ["Si", 0.6616, 0.1681, 0.4981], ["N", 0.6728, 0.7554, 0.8948], ["O", 0.3474, 0.7796, 0.9266], ["Hf", 0.0102, 0.3625, 0.3622], ["Si", 0.9922, 0.9527, 0.0047], ["O", 0.3244, 0.0093, 0.0232], ["Hf", 0.2546, 0.1895, 0.9907], ["O", 0.6995, 0.8752, 0.3952], ["Hf", 0.7739, 0.4283, 0.5798], ["O", 0.9381, 0.6888, 0.2397], ["O", 0.007, 0.178, 0.6941], ["O", 0.9902, 0.071, 0.922], ["Hf", 0.5512, 0.1607, 0.9787], ["O", 0.3383, 0.1159, 0.2462], ["O", 0.5708, 0.6568, 0.6675], ["Hf", 0.4457, 0.4523, 0.0893], ["N", 0.9675, 0.4606, 0.806], ["O", 0.13, 0.2034, 0.1189], ["O", 0.5003, 0.6282, 0.1766], ["O", 0.1608, 0.7725, 0.4353], ["O", 0.7958, 0.2797, 0.7191], ["O", 0.0092, 0.9802, 0.1502], ["Si", 0.3412, 0.3838, 0.4145], ["O", 0.1783, 0.967, 0.3286], ["O", 0.8498, 0.3932, 0.262], ["O", 0.3216, 0.66, 0.3269], ["Hf", 0.1918, 0.7055, 0.9919], ["Si", 0.0077, 0.6018, 0.8484], ["Hf", 0.0426, 0.8195, 0.307], ["N", 0.9092, 0.3332, 0.03], ["N", 0.0179, 0.1822, 0.33], ["O", 0.9133, 0.7719, 0.4529], ["O", 0.5588, 0.6919, 0.3972], ["O", 0.871, 0.8765, 0.9834], ["O", 0.7604, 0.5892, 0.5044], ["Si", 0.7254, 0.8753, 0.9826]]}, "structure_after_r2scan": {"lattice_angstrom": [[11.261, 0.068, -0.031], [0.068, 11.053, -0.057], [-0.031, -0.057, 11.051]], "sites_fractional": [["O", 0.3817, 0.8558, 0.5108], ["Hf", 0.7732, 0.2856, 0.1483], ["Hf", 0.4797, 0.6828, 0.8278], ["Hf", 0.7707, 0.6987, 0.3692], ["O", 0.6744, 0.0027, 0.9265], ["O", 0.2103, 0.4129, 0.6774], ["O", 0.1765, 0.7921, 0.1593], ["Hf", 0.6494, 0.6544, 0.0693], ["Hf", 0.5377, 0.7871, 0.5648], ["Si", 0.2876, 0.5306, 0.6467], ["O", 0.9174, 0.6964, 0.7771], ["N", 0.067, 0.436, 0.1729], ["Hf", 0.8074, 0.3932, 0.8797], ["Hf", 0.6271, 0.9846, 0.7436], ["O", 0.7363, 0.5046, 0.745], ["O", 0.214, 0.654, 0.6026], ["O", 0.144, 0.634, 0.8307], ["O", 0.221, 0.105, 0.8268], ["Hf", 0.7492, 0.6895, 0.7292], ["O", 0.2235, 0.903, 0.7212], ["Hf", 0.6113, 0.9493, 0.2488], ["Hf", 0.8576, 0.9242, 0.5308], ["O", 0.6137, 0.1249, 0.3668], ["O", 0.3721, 0.5625, 0.7593], ["N", 0.4843, 0.8633, 0.7416], ["Si", 0.9469, 0.0764, 0.2599], ["O", 0.6916, 0.2728, 0.9639], ["Si", 0.8608, 0.1574, 0.6685], ["O", 0.4201, 0.2618, 0.4359], ["Hf", 0.221, 0.5022, 0.2364], ["N", 0.4153, 0.2758, 0.0276], ["O", 0.0064, 0.6244, 0.9984], ["Si", 0.0599, 0.3238, 0.0617], ["N", 0.4507, 0.8602, 0.2521], ["O", 0.2229, 0.0906, 0.5333], ["N", 0.7079, 0.8459, 0.6242], ["O", 0.6011, 0.1008, 0.6088], ["Hf", 0.2977, 0.9365, 0.1914], ["O", 0.8203, 0.121, 0.2024], ["O", 0.1229, 0.5662, 0.377], ["N", 0.3831, 0.4081, 0.2591], ["Si", 0.2304, 0.6358, 0.4543], ["Hf", 0.0759, 0.0078, 0.7728], ["O", 0.4795, 0.0855, 0.8349], ["O", 0.9377, 0.3854, 0.5244], ["O", 0.6665, 0.3159, 0.5018], ["Hf", 0.9081, 0.541, 0.134], ["O", 0.8237, 0.0276, 0.7209], ["O", 0.5292, 0.5596, 0.9615], ["Hf", 0.2034, 0.1549, 0.3708], ["O", 0.0965, 0.8758, 0.9367], ["N", 0.1473, 0.3316, 0.9352], ["Si", 0.4577, 0.7104, 0.2932], ["N", 0.3398, 0.511, 0.5013], ["O", 0.8119, 0.1305, 0.5233], ["O", 0.0224, 0.9409, 0.6056], ["O", 0.7412, 0.6017, 0.2165], ["N", 0.1989, 0.3424, 0.3789], ["O", 0.5661, 0.0965, 0.1446], ["Hf", 0.2194, 0.9129, 0.5382], ["N", 0.6744, 0.8388, 0.1188], ["O", 0.9312, 0.966, 0.3558], ["O", 0.2843, 0.5569, 0.0714], ["O", 0.6009, 0.3469, 0.1756], ["O", 0.7765, 0.5325, 0.001], ["Hf", 0.3507, 0.9496, 0.8403], ["Hf", 0.0886, 0.3346, 0.7654], ["Hf", 0.4819, 0.2314, 0.263], ["Si", 0.6627, 0.1703, 0.4989], ["N", 0.6738, 0.7526, 0.8913], ["O", 0.3458, 0.7776, 0.9249], ["Hf", 0.0151, 0.3666, 0.3625], ["Si", 0.9877, 0.9515, 0.0047], ["O", 0.3206, 0.0071, 0.0238], ["Hf", 0.256, 0.1902, 0.9895], ["O", 0.7124, 0.8776, 0.3835], ["Hf", 0.7794, 0.4277, 0.5809], ["O", 0.9376, 0.6919, 0.2378], ["O", 0.0035, 0.1747, 0.6959], ["O", 0.9856, 0.0694, 0.9213], ["Hf", 0.5548, 0.1638, 0.9787], ["O", 0.3403, 0.1149, 0.2481], ["O", 0.5684, 0.6492, 0.6701], ["Hf", 0.4462, 0.4517, 0.0885], ["N", 0.9664, 0.4585, 0.8054], ["O", 0.1332, 0.2027, 0.118], ["O", 0.5021, 0.6279, 0.1777], ["O", 0.1594, 0.7735, 0.4321], ["O", 0.796, 0.2782, 0.7191], ["O", 0.0064, 0.9802, 0.1514], ["Si", 0.3418, 0.3841, 0.4146], ["O", 0.1783, 0.9679, 0.3273], ["O", 0.8538, 0.3981, 0.2644], ["O", 0.324, 0.6608, 0.3284], ["Hf", 0.1923, 0.7041, 0.988], ["Si", 0.0052, 0.6014, 0.8463], ["Hf", 0.0425, 0.8207, 0.3043], ["N", 0.9101, 0.3319, 0.0313], ["N", 0.0217, 0.1854, 0.3315], ["O", 0.9152, 0.7703, 0.4542], ["O", 0.5609, 0.695, 0.3979], ["O", 0.8684, 0.8751, 0.9863], ["O", 0.7627, 0.593, 0.5137], ["Si", 0.7245, 0.8734, 0.9797]]}, "run_times": ["r²SCAN and HSE06 on the channel's crystal in our DFT code (8 atoms): 8 s on 16 vCPUs (Intel Xeon).", "melt, quench and vibrations of the glass with PET-MAD, 6 runs (104 atoms): 2,120 to 2,513 s each on 4 vCPUs (AMD EPYC).", "r²SCAN relaxation of the glass in our DFT code, 6 runs (104 atoms): 270 to 1,382 s each on 16 vCPUs (Intel Xeon).", "levels of the glass in our DFT code, once with HSE06 and twice with dielectric-dependent PBE0, 6 runs (104 atoms): 652 to 1,276 s each on 16 vCPUs (Intel Xeon).", "melt and quench of the insulator on the channel with PET-MAD, 10 runs (283 atoms): 1,268 to 1,896 s each on 16 vCPUs (AMD EPYC).", "r²SCAN relaxation of the stack in our DFT code, 10 runs (379 atoms): 259 to 612 s each on 16 vCPUs (Intel Xeon)."]}